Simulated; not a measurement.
{"formula": "LaBiSe3", "space_group": "P2_1/m", "property": "infrared spectrum", "method": {"name": "r²SCAN+rVV10, from the harmonic vibrations at Γ and the Born charges, with the response to a field in r²SCAN", "program": "dft", "known_error": "In our tests of r²SCAN on 200 measured infrared and Raman lines of 41 crystals, half of the frequencies were within 1.6% and nine in ten within 7%, soft ones worst, but no intensity was compared with a measurement."}, "notes": ["By symmetry, the optical modes are 10Ag + 5Bg, seen in Raman spectra alone; and 4Au + 8Bu, seen in infrared spectra alone.", "Only a few kinds of bond are examined in naming a mode's motion, so it may also stretch others.", "The lines are at their harmonic, transverse frequencies. Stability away from Γ wasn't calculated. Intensities are areas, averaged over directions and for a mole of the formula as it's written. A relative one has the largest as 100, and is null where symmetry forbids the line. Brackets give the direction of the field that is absorbed. Only the main shares of the kinetic energy are given.", "The remaining notes are on the crystal's structure and ground state.", "Without spin–orbit coupling, the gap in r²SCAN+rVV10 of a compound of Pb, Bi or Po can be far wider than the real one, as it is in PbTe and Bi₂Te₃.", "With spin–orbit coupling a gap in r²SCAN+rVV10 is usually too narrow, so it needn't be nearer the real one than the gap without."], "caution": "Some of these results are doubtful; see the notes after them.", "values": {"infrared_active_lines": 12, "strongest_line_cm-1": 84, "its_intensity_km_per_mol": 437, "total_intensity_km_per_mol": 2232, "highest_polar_longitudinal_frequency_cm-1": 223, "lines": [{"frequency_cm-1": 40, "symmetry": "Ag", "relative_intensity": null, "raman_active": true, "kinetic_energy": "Bi 62%, Se 23%, La 15%"}, {"frequency_cm-1": 41, "symmetry": "Bg", "relative_intensity": null, "raman_active": true, "kinetic_energy": "Bi 94%"}, {"frequency_cm-1": 48, "symmetry": "Au (∥ b)", "relative_intensity": 25, "raman_active": false, "kinetic_energy": "Bi 57%, La 24%, Se 19%"}, {"frequency_cm-1": 58, "symmetry": "Ag", "relative_intensity": null, "raman_active": true, "kinetic_energy": "Bi 47%, La 37%, Se 16%"}, {"frequency_cm-1": 65, "symmetry": "Bg", "relative_intensity": null, "raman_active": true, "kinetic_energy": "La 64%, Se 34%"}, {"frequency_cm-1": 79, "symmetry": "Bu (⊥ b)", "relative_intensity": 12, "raman_active": false, "kinetic_energy": "Se 74%"}, {"frequency_cm-1": 84, "symmetry": "Au (∥ b)", "relative_intensity": 100, "raman_active": false, "kinetic_energy": "Se 87%", "motion": "stretches Bi–Se and La–Se"}, {"frequency_cm-1": 84, "symmetry": "Bu (⊥ b)", "relative_intensity": 54, "raman_active": false, "kinetic_energy": "Bi 55%, Se 28%, La 17%", "motion": "stretches Bi–Se"}, {"frequency_cm-1": 92, "symmetry": "Ag", "relative_intensity": null, "raman_active": true, "kinetic_energy": "Se 70%, Bi 21%"}, {"frequency_cm-1": 104, "symmetry": "Bu (⊥ b)", "relative_intensity": 83, "raman_active": false, "kinetic_energy": "Se 53%, La 31%, Bi 16%", "motion": "stretches Bi–Se and La–Se"}, {"frequency_cm-1": 111, "symmetry": "Ag", "relative_intensity": null, "raman_active": true, "kinetic_energy": "Se 51%, La 47%", "motion": "stretches La–Se"}, {"frequency_cm-1": 112, "symmetry": "Bg", "relative_intensity": null, "raman_active": true, "kinetic_energy": "Se 98%", "motion": "stretches Bi–Se and La–Se"}, {"frequency_cm-1": 120, "symmetry": "Ag", "relative_intensity": null, "raman_active": true, "kinetic_energy": "Se 88%"}, {"frequency_cm-1": 123, "symmetry": "Bu (⊥ b)", "relative_intensity": 79, "raman_active": false, "kinetic_energy": "Se 49%, La 48%", "motion": "stretches La–Se"}, {"frequency_cm-1": 130, "symmetry": "Au (∥ b)", "relative_intensity": 53, "raman_active": false, "kinetic_energy": "Se 71%, La 29%", "motion": "stretches La–Se"}, {"frequency_cm-1": 130, "symmetry": "Ag", "relative_intensity": null, "raman_active": true, "kinetic_energy": "Se 80%, La 16%", "motion": "stretches La–Se"}, {"frequency_cm-1": 130, "symmetry": "Bu (⊥ b)", "relative_intensity": 13, "raman_active": false, "kinetic_energy": "Se 89%", "motion": "stretches Bi–Se and La–Se"}, {"frequency_cm-1": 131, "symmetry": "Ag", "relative_intensity": null, "raman_active": true, "kinetic_energy": "Se 39%, Bi 35%, La 26%", "motion": "stretches Bi–Se"}, {"frequency_cm-1": 134, "symmetry": "Bg", "relative_intensity": null, "raman_active": true, "kinetic_energy": "Se 67%, La 33%", "motion": "stretches La–Se"}, {"frequency_cm-1": 138, "symmetry": "Au (∥ b)", "relative_intensity": 14, "raman_active": false, "kinetic_energy": "Se 82%, La 18%", "motion": "stretches La–Se"}, {"frequency_cm-1": 140, "symmetry": "Ag", "relative_intensity": null, "raman_active": true, "kinetic_energy": "Se 60%, La 32%", "motion": "stretches La–Se"}, {"frequency_cm-1": 147, "symmetry": "Bu (⊥ b)", "relative_intensity": 21, "raman_active": false, "kinetic_energy": "Se 44%, Bi 33%, La 23%", "motion": "stretches Bi–Se"}, {"frequency_cm-1": 151, "symmetry": "Bg", "relative_intensity": null, "raman_active": true, "kinetic_energy": "Se 97%", "motion": "stretches Bi–Se and La–Se"}, {"frequency_cm-1": 157, "symmetry": "Bu (⊥ b)", "relative_intensity": 7, "raman_active": false, "kinetic_energy": "Se 91%", "motion": "stretches La–Se and Bi–Se"}, {"frequency_cm-1": 161, "symmetry": "Ag", "relative_intensity": null, "raman_active": true, "kinetic_energy": "Se 81%", "motion": "stretches Bi–Se and La–Se"}, {"frequency_cm-1": 187, "symmetry": "Ag", "relative_intensity": null, "raman_active": true, "kinetic_energy": "Se 91%", "motion": "stretches Bi–Se and La–Se"}, {"frequency_cm-1": 188, "symmetry": "Bu (⊥ b)", "relative_intensity": 50, "raman_active": false, "kinetic_energy": "Se 92%", "motion": "stretches La–Se and Bi–Se"}]}, "structure": {"cell": {"a": 8.231, "b": 4.204, "c": 8.463, "beta": 93.28}, "sites": [["La", "2e", 0.1234, 0.25, 0.2831], ["Bi", "2e", 0.6529, 0.25, 0.1642], ["Se", "2e", 0.1173, 0.25, 0.899], ["Se", "2e", 0.611, 0.25, 0.821], ["Se", "2e", 0.8148, 0.25, 0.4718]], "relaxed_in": "r²SCAN+rVV10", "starting_structure": "a calculated one from the Alexandria database"}, "ground_state": {"method": "r²SCAN+rVV10", "program": "dft", "energy_above_hull_meV_per_atom": 43, "magnetic_order": "none"}, "notes_on_the_results": {"notes": ["The second strongest line, at 104 cm⁻¹, is 83% as strong as the strongest, so a small error could make them change places.", "The Born charges, as means over directions and each element's atoms, are 4.47 for La, 5.34 for Bi and −3.27 for Se. A line's dipole needn't follow from the mean Born charges, since their principal values run from 3.10 to 6.56 for Bi and from −5.32 to −1.69 for Se.", "Spin–orbit coupling more than halves the gap in r²SCAN+rVV10, so these values, which leave it out, may be far off.", "The remaining notes are on the crystal's structure and ground state.", "Another structure of this formula, one from Alexandria in space group Pnma, lies 22 meV per atom below the crystal."]}, "run_times": {"this_property": ["r²SCAN+rVV10 finite-difference Γ-point phonons with their ground state (10 atoms, 80 k-points): 2.5 min on 16 vCPUs (Intel Xeon).", "r²SCAN DFPT permittivity and Born charges with their ground state (10 atoms, 80 k-points, 396-point k-mesh for the density and further k-points of its own for the field's response): 4.2 min on 16 vCPUs (Intel Xeon).", "Together these used 1.8 vCPU-hours."]}}